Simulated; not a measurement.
{"formula": "NdCrO4", "space_group": "I4_1/amd", "property": "infrared spectrum", "method": {"name": "r²SCAN+U (U = 1 eV on Cr), from the harmonic vibrations at Γ and the Born charges, with those charges from Berry phases, and with the electronic permittivity in HSE06", "program": "our DFT code", "known_error": "In our tests of r²SCAN on 200 measured infrared and Raman lines of 41 crystals, half of the frequencies were within 1.6% and nine in ten within 7%, soft ones worst, but no intensity was compared with a measurement; none of those tests used our PAW files with 4f in the core or was on a magnet."}, "notes": ["In our tests HSE06's electronic permittivity was 5% below the measured one in MnO, and 7 to 25% below PBEsol+U's in four oxides.", "By symmetry, the optical modes are 2A1g + 4B1g + B2g + 5Eg, seen in Raman spectra alone; 3A2u + 4Eu, seen in infrared spectra alone; and A1u + A2g + B1u + 2B2u, seen in neither.", "Only a few kinds of bond are examined in naming a mode's motion, so it may also stretch others.", "The lines are at their harmonic, transverse frequencies, and a negative one is imaginary. Stability away from Γ wasn't calculated. Intensities are areas, averaged over directions and for a mole of the formula as it's written. A relative one has the largest as 100, and is null where symmetry forbids the line. Brackets give the direction of the field that is absorbed. Only the main shares of the kinetic energy are given.", "The remaining notes are on the crystal's structure and ground state.", "Nd is calculated as trivalent, with its 4f electrons held in the core, so their moment and levels are left out. Its PAW file is pslibrary's, regenerated with an added f projector that was set by agreement with VASP.", "r²SCAN+U can choose the wrong magnetic order, or give one to a crystal that really has none."], "structure": {"origin_choice": 2, "cell": {"a": 7.327, "c": 6.408}, "sites": [["Nd", "4a", 0, 0.75, 0.125], ["Cr", "4b", 0, 0.25, 0.375], ["O", "16h", 0, 0.073, 0.2041]], "relaxed_in": "r²SCAN+U (U = 1 eV on Cr)", "starting_structure": "a measured one from the Crystallography Open Database"}, "values": {"infrared_active_lines": 7, "strongest_line_cm-1": null, "as_calculated_for_the_unstable_structure": {"strongest_line_cm-1": 727, "its_intensity_km_per_mol": 3064, "total_intensity_km_per_mol": 5806, "highest_polar_longitudinal_frequency_cm-1": 966, "lines": [{"frequency_cm-1": -124, "symmetry": "B2g", "relative_intensity": null, "raman_active": true, "kinetic_energy": "O 100%", "motion": "bends CrO₄ groups"}, {"frequency_cm-1": 80, "symmetry": "A1u", "relative_intensity": null, "raman_active": false, "kinetic_energy": "O 100%", "motion": "bends CrO₄ groups"}, {"frequency_cm-1": 81, "symmetry": "B1u", "relative_intensity": null, "raman_active": false, "kinetic_energy": "O 100%", "motion": "turns CrO₄ groups"}, {"frequency_cm-1": 108, "symmetry": "Eg", "relative_intensity": null, "raman_active": true, "kinetic_energy": "Nd 63%, Cr 23%"}, {"frequency_cm-1": 129, "symmetry": "B1g", "relative_intensity": null, "raman_active": true, "kinetic_energy": "Nd 84%"}, {"frequency_cm-1": 152, "symmetry": "Eg", "relative_intensity": null, "raman_active": true, "kinetic_energy": "O 63%, Nd 27%"}, {"frequency_cm-1": 158, "symmetry": "A2g", "relative_intensity": null, "raman_active": false, "kinetic_energy": "O 100%", "motion": "turns CrO₄ groups"}, {"frequency_cm-1": 163, "symmetry": "Eu (⊥ c)", "relative_intensity": 14, "raman_active": false, "kinetic_energy": "O 41%, Nd 37%, Cr 22%"}, {"frequency_cm-1": 240, "symmetry": "A2u (∥ c)", "relative_intensity": 19, "raman_active": false, "kinetic_energy": "Nd 44%, O 40%, Cr 16%", "motion": "stretches Nd–O"}, {"frequency_cm-1": 243, "symmetry": "Eg", "relative_intensity": null, "raman_active": true, "kinetic_energy": "O 61%, Cr 30%", "motion": "stretches Nd–O"}, {"frequency_cm-1": 252, "symmetry": "B1g", "relative_intensity": null, "raman_active": true, "kinetic_energy": "O 47%, Cr 37%, Nd 16%", "motion": "shifts CrO₄ groups"}, {"frequency_cm-1": 277, "symmetry": "Eu (⊥ c)", "relative_intensity": 0, "raman_active": false, "kinetic_energy": "O 68%, Cr 29%"}, {"frequency_cm-1": 285, "symmetry": "Eu (⊥ c)", "relative_intensity": 8, "raman_active": false, "kinetic_energy": "O 93%", "motion": "stretches Nd–O"}, {"frequency_cm-1": 369, "symmetry": "Eg", "relative_intensity": null, "raman_active": true, "kinetic_energy": "O 88%", "motion": "bends CrO₄ groups"}, {"frequency_cm-1": 405, "symmetry": "A1g", "relative_intensity": null, "raman_active": true, "kinetic_energy": "O 100%", "motion": "bends CrO₄ groups"}, {"frequency_cm-1": 470, "symmetry": "A2u (∥ c)", "relative_intensity": 1, "raman_active": false, "kinetic_energy": "O 73%, Cr 26%", "motion": "bends CrO₄ groups"}, {"frequency_cm-1": 471, "symmetry": "B2u", "relative_intensity": null, "raman_active": false, "kinetic_energy": "O 100%", "motion": "bends CrO₄ groups"}, {"frequency_cm-1": 494, "symmetry": "B1g", "relative_intensity": null, "raman_active": true, "kinetic_energy": "O 80%, Cr 20%", "motion": "bends CrO₄ groups"}, {"frequency_cm-1": 727, "symmetry": "Eu (⊥ c)", "relative_intensity": 100, "raman_active": false, "kinetic_energy": "O 73%, Cr 27%", "motion": "stretches Cr–O antisymmetrically"}, {"frequency_cm-1": 769, "symmetry": "Eg", "relative_intensity": null, "raman_active": true, "kinetic_energy": "O 74%, Cr 25%", "motion": "stretches Cr–O antisymmetrically"}, {"frequency_cm-1": 849, "symmetry": "A2u (∥ c)", "relative_intensity": 47, "raman_active": false, "kinetic_energy": "O 62%, Cr 38%", "motion": "stretches Cr–O antisymmetrically"}, {"frequency_cm-1": 858, "symmetry": "B1g", "relative_intensity": null, "raman_active": true, "kinetic_energy": "O 65%, Cr 34%", "motion": "stretches Cr–O antisymmetrically"}, {"frequency_cm-1": 869, "symmetry": "B2u", "relative_intensity": null, "raman_active": false, "kinetic_energy": "O 100%", "motion": "stretches Cr–O symmetrically"}, {"frequency_cm-1": 883, "symmetry": "A1g", "relative_intensity": null, "raman_active": true, "kinetic_energy": "O 100%", "motion": "stretches Cr–O symmetrically"}]}}, "ground_state": {"method": "r²SCAN+U", "program": "our DFT code", "energy_above_hull_meV_per_atom": 0, "magnetic_order_without_4f_moments": "antiferromagnetic"}, "notes_on_the_results": {"notes": ["No line or strength counts as a value, since the structure is unstable.", "The Born charges, as means over directions and each element's atoms, are 4.59 for Nd, 3.88 for Cr and −2.12 for O. A line's dipole needn't follow from the mean Born charges, since their principal values run from −3.93 to −0.92 for O.", "An imaginary frequency means that in r²SCAN+U the crystal would distort along that vibration. Moving the atoms along the vibration at 124i cm⁻¹ would lower the space group to Fddd.", "The remaining notes are on the crystal's structure and ground state.", "In our tests on oxides of tetravalent or pentavalent Cr, so narrow a gap in r²SCAN with a U was typically a quarter of HSE06's. So it may be several times too narrow, though the only one that we could set against measurement was too wide."]}, "run_times": {"this_property": ["Our DFT code, r²SCAN+U finite-difference Γ-point phonons with their ground state (12 atoms, 6×6×6 k-mesh, spin-polarised): 7.3 min on 16 vCPUs (Intel Xeon).", "Our DFT code, r²SCAN+U single point with Berry-phase polarisation, 3 runs (12 atoms, 6×6×6 k-mesh, spin-polarised): 34 to 55 s each on 4 vCPUs (Intel Xeon), summing to 2.3 min.", "Our DFT code, r²SCAN+U single point with Berry-phase polarisation, 6 runs (12 atoms, 6×6×6 k-mesh, spin-polarised): 18 to 35 s each on 16 vCPUs (Intel Xeon), summing to 2.6 min.", "Our DFT code, HSE06 single point (12 atoms, 45 k-points, spin-polarised): 7.0 min on 16 vCPUs (Intel Xeon).", "Our DFT code, HSE06 DFPT permittivity and Born charges with their ground state (12 atoms, 45 k-points, spin-polarised): 33 min on 32 vCPUs (Intel Xeon).", "Together these used 22 vCPU-hours."]}}